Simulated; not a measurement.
{"series": "Permittivity and gap: a (111) superlattice of perovskite SrTiO₃ and BaZrO₃, stress-free", "what_changes": "the number of planes of each", "about": "These values are gathered from the members' own records, and the series may have further members that aren't given here. A pair of members is compared in the methods that have both. The methods disagree on it if two put it in opposite orders, each by more than any stated margin, and it's otherwise too close to tell if one is within that margin. Signs are counted likewise. A percentage is null where the mean size is within the margin. Agreement between methods doesn't show that they're right.", "quantities": [{"quantity": "1000 over the mean static permittivity", "methods_and_checks": [{"for": ["SrTiO₃ alone"], "about": "DFT in VASP at 0 K, in small ordered cells, from structures that the learned potential PET-MAD proposed. Each functional has its own relaxations. A ferroelectric cell's permittivity is that of one frozen domain. So a dopant or strain that makes it more polar can lower it here, and yet raise it at room temperature, by bringing the Curie point nearer. No such permittivity has a check against measurements. Of the checks against measurements that bear on such cells, r²SCAN+rVV10 passed 2 and missed 2, as the members' records say. Undoped SrTiO₃ is slightly ferroelectric here in r²SCAN+rVV10 and PBEsol, but not in the LDA, so a change that undoes this can raise its permittivity. The real crystal isn't polar even when cold, because of its ions' quantum motion, which is left out here."}, {"for": ["3 and 1", "1 and 1", "2 and 2"], "about": "DFT in VASP at 0 K, in small ordered cells, from structures that the learned potential PET-MAD proposed. Each functional has its own relaxations. A ferroelectric cell's permittivity is that of one frozen domain. So a dopant or strain that makes it more polar can lower it here, and yet raise it at room temperature, by bringing the Curie point nearer. No such permittivity has a check against measurements. Of the checks against measurements that bear on such cells, r²SCAN+rVV10 passed 2 and missed 2, as the members' records say. None was of a superlattice. Undoped SrTiO₃ is slightly ferroelectric here in r²SCAN+rVV10 and PBEsol, but not in the LDA, so a change that undoes this can raise its permittivity. The real crystal isn't polar even when cold, because of its ions' quantum motion, which is left out here."}], "members": [{"member": "SrTiO₃ alone", "note": "By formal charges, its ions' shifts give a polarisation in µC/cm² of 8.6 in r²SCAN+rVV10, 13.5 in PBEsol and 0 in the LDA. Its own record lists a doubt.", "PBEsol": 3.1}, {"member": "3 and 1", "note": "By formal charges, its ions' shifts give a polarisation in µC/cm² of 5.1 in r²SCAN+rVV10, 9.1 in PBEsol and 4 in the LDA. Its own record lists a doubt.", "r²SCAN+rVV10": 2.1, "PBEsol": 2.3, "LDA": 4.8}, {"member": "1 and 1", "note": "Its own record lists a doubt.", "r²SCAN+rVV10": 7.6, "LDA": 7.0}, {"member": "2 and 2", "note": "By formal charges, its ions' shifts give a polarisation in µC/cm² of 1.4 in r²SCAN+rVV10, 6.7 in PBEsol and 1.6 in the LDA. Its own record lists a doubt.", "r²SCAN+rVV10": 3.0, "PBEsol": 3.4, "LDA": 5.9}]}, {"quantity": "the gap, in eV", "methods_and_checks": [{"for": ["SrTiO₃ alone"], "about": "DFT in VASP at 0 K, in small ordered cells, from structures that the learned potential PET-MAD proposed. Each functional has its own relaxations, but for the hybrids and any G₀W₀, which are on the r²SCAN+rVV10 structures. Of the checks against measurements that bear on such cells, HSE06 passed 1 and missed none, as the members' records say."}, {"for": ["3 and 1", "1 and 1", "2 and 2"], "about": "DFT in VASP at 0 K, in small ordered cells, from structures that the learned potential PET-MAD proposed. Each functional has its own relaxations, but for the hybrids and any G₀W₀, which are on the r²SCAN+rVV10 structures. Of the checks against measurements that bear on such cells, HSE06 passed 1 and missed none, as the members' records say. None was of a superlattice."}], "members": [{"member": "SrTiO₃ alone", "note": "Its own record lists a doubt.", "r²SCAN+rVV10": 2.38, "PBEsol": 2.12, "LDA": 1.98, "HSE06": 3.49, "dielectric-dependent hybrid": 3.42}, {"member": "3 and 1", "note": "Its own record lists a doubt.", "r²SCAN+rVV10": 2.59, "PBEsol": 2.26, "LDA": 2.23, "HSE06": 3.71, "dielectric-dependent hybrid": 3.72}, {"member": "1 and 1", "note": "Its own record lists a doubt.", "r²SCAN+rVV10": 2.94, "PBEsol": 2.55, "LDA": 2.6, "HSE06": 4.05, "dielectric-dependent hybrid": 4.16}, {"member": "2 and 2", "note": "Its own record lists a doubt.", "r²SCAN+rVV10": 2.76, "PBEsol": 2.41, "LDA": 2.42, "HSE06": 3.88, "dielectric-dependent hybrid": 3.98}], "agreement": {"margin": 0.02, "all methods": {"on_each_member's_sign": {"agree": 4, "disagree": 0}, "on_each_pair's_order": {"agree": 6, "disagree": 0}}, "PBEsol against r²SCAN+rVV10": {"on_each_member's_sign": {"agree": 4, "disagree": 0}, "on_each_pair's_order": {"agree": 6, "disagree": 0}, "mean_difference": -0.332, "mean_absolute_difference_as_percent_of_the_mean_size": 12.5, "mean_absolute_difference_in_changes_between_members_as_percent_of_their_mean_size": 22.2}, "LDA against r²SCAN+rVV10": {"on_each_member's_sign": {"agree": 4, "disagree": 0}, "on_each_pair's_order": {"agree": 6, "disagree": 0}, "mean_difference": -0.36, "mean_absolute_difference_as_percent_of_the_mean_size": 13.5, "mean_absolute_difference_in_changes_between_members_as_percent_of_their_mean_size": 10.8}, "HSE06 against r²SCAN+rVV10": {"on_each_member's_sign": {"agree": 4, "disagree": 0}, "on_each_pair's_order": {"agree": 6, "disagree": 0}, "mean_difference": 1.12, "mean_absolute_difference_as_percent_of_the_mean_size": 41.8, "mean_absolute_difference_in_changes_between_members_as_percent_of_their_mean_size": 2.2}, "dielectric-dependent hybrid against r²SCAN+rVV10": {"on_each_member's_sign": {"agree": 4, "disagree": 0}, "on_each_pair's_order": {"agree": 6, "disagree": 0}, "mean_difference": 1.15, "mean_absolute_difference_as_percent_of_the_mean_size": 43.2, "mean_absolute_difference_in_changes_between_members_as_percent_of_their_mean_size": 34.1}}}, {"quantity": "1000 over the static permittivity normal to the layers", "methods_and_checks": ["DFT in VASP at 0 K, in small ordered cells, from structures that the learned potential PET-MAD proposed. Each functional has its own relaxations. A ferroelectric cell's permittivity is that of one frozen domain. So a dopant or strain that makes it more polar can lower it here, and yet raise it at room temperature, by bringing the Curie point nearer. No such permittivity has a check against measurements. Of the checks against measurements that bear on such cells, r²SCAN+rVV10 passed 2 and missed 2, as the members' records say. None was of a superlattice. Undoped SrTiO₃ is slightly ferroelectric here in r²SCAN+rVV10 and PBEsol, but not in the LDA, so a change that undoes this can raise its permittivity. The real crystal isn't polar even when cold, because of its ions' quantum motion, which is left out here."], "members": [{"member": "3 and 1", "note": "By formal charges, its ions' shifts give a polarisation in µC/cm² of 5.1 in r²SCAN+rVV10, 9.1 in PBEsol and 4 in the LDA. Its own record lists a doubt.", "r²SCAN+rVV10": 4.7, "LDA": 6.2}, {"member": "1 and 1", "note": "Its own record lists a doubt.", "r²SCAN+rVV10": 7.6}, {"member": "2 and 2", "note": "By formal charges, its ions' shifts give a polarisation in µC/cm² of 1.4 in r²SCAN+rVV10, 6.7 in PBEsol and 1.6 in the LDA. Its own record lists a doubt.", "r²SCAN+rVV10": 8.6, "PBEsol": 8.4, "LDA": 10.3}]}, {"quantity": "the permittivity between fields of ±1 MV/cm normal to the layers", "methods_and_checks": ["DFT in VASP at 0 K, in small ordered cells, from structures that the learned potential PET-MAD proposed. Each functional has its own relaxations. Of the checks against measurements that bear on such cells, r²SCAN+rVV10 passed none and missed 1, as the members' records say. None was of a superlattice."], "members": [{"member": "3 and 1", "note": "The field switches it in PBEsol. Its own record lists a doubt.", "r²SCAN+rVV10": 190.0, "PBEsol": 244.0, "LDA": 162.0}, {"member": "1 and 1", "note": "Its own record lists a doubt.", "r²SCAN+rVV10": 95.0, "PBEsol": 114.0, "LDA": 90.9}, {"member": "2 and 2", "note": "Its own record lists a doubt.", "r²SCAN+rVV10": 109.0, "PBEsol": 145.0, "LDA": 96.6}], "agreement": {"all methods": {"on_each_member's_sign": {"agree": 3, "disagree": 0}, "on_each_pair's_order": {"agree": 3, "disagree": 0}}, "PBEsol against r²SCAN+rVV10": {"on_each_member's_sign": {"agree": 3, "disagree": 0}, "on_each_pair's_order": {"agree": 3, "disagree": 0}, "mean_difference": 36.3, "mean_absolute_difference_as_percent_of_the_mean_size": 27.7, "mean_absolute_difference_in_changes_between_members_as_percent_of_their_mean_size": 36.8}, "LDA against r²SCAN+rVV10": {"on_each_member's_sign": {"agree": 3, "disagree": 0}, "on_each_pair's_order": {"agree": 3, "disagree": 0}, "mean_difference": -14.8, "mean_absolute_difference_as_percent_of_the_mean_size": 11.3, "mean_absolute_difference_in_changes_between_members_as_percent_of_their_mean_size": 25.2}}}]}